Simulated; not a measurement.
{"property": "core-level binding energies and their shifts (XPS)", "surface": "bare α-Al₂O₃(0001)", "species": "SiH2Cl2 (dichlorosilane), after a reaction on the surface. It is split into SiH2 (bonded to the surface's O) and 2 × Cl (bonded to the surface's Al). Within the adsorbate 2 Si–Cl bonds opened. Within the slab 1 Al–O bond formed.", "structure_from": "r²SCAN+rVV10 in our DFT code relaxed it, after a search with a learned potential. That search was for the whole adsorbate and met this product on the way, so other products may lie lower, and the barrier to it wasn't calculated. In that functional it lies at -3.14 eV from the clean slab and the free adsorbate.", "series": ["Core levels of the products of the adsorption of the chlorosilanes on bare α-Al₂O₃(0001), changing the number of Cl", "Core levels of the products of the adsorption of the disubstituted silanes, SiH2X2, on bare α-Al₂O₃(0001), changing the group X", "Core levels of the products of the adsorption of SiH2Cl2 on bare oxides, changing the oxide", "Core levels of the products of the adsorption of SiH2Cl2 on bare Al₂O₃, changing its form and face", "Core levels of the products of the adsorption of SiH2Cl2 on α-Al₂O₃(0001), changing how the surface is ended"], "slab": "The slab was cut from the bulk crystal, with 4 Al–O₃–Al layers, of which the lowest is held. Its back is bare and relaxed. Here its cell has 56 Al, 84 O, Si, 2 H and 2 Cl in all, on 1.37 nm², which makes 0.73 of the added species per nm².", "definition": "A binding energy is the energy that takes one electron out of that atom's core shell, with the other electrons relaxed and the nuclei held, as in the main line of an X-ray photoelectron spectrum (XPS). It counts from the clean face's vacuum level, with the substrate's own lines held where they are on the clean face, as spectra are aligned in practice. A measured spectrum counts from the sample's Fermi level, and so lies several eV lower, so it's the distances between the lines here, the substrate's included, that compare with one. A shift is this line less the other, so that a positive one is a higher binding energy. Its initial-state part is the change in the depth of the shell's Kohn–Sham level without a hole, and its final-state part is the rest, which is negative where the hole is better screened. Satellites, multiplets and vibrations are left out.", "method": "Plane-wave PAW DFT in VASP 6.6.1, in r²SCAN, HSE06 and PBEsol, all on that one structure, with a cutoff of 450 eV, real-space projectors, Gaussian smearing of 0.05 eV, the Γ point, and the Coulomb kernel cut off across the vacuum. The PAW files are Al_GW, O, Si_GW, H and Cl_GW. Each energy is the difference of two self-consistent total energies, with and without the hole (ΔSCF). The hole is spherical and has no spin, and the rest of the core is frozen. The runs have no spin. The electron leaves the slab. Our own classical correction turns the thin slab, with a hole in every cell, into a thick solid with one hole. It treats the hole as a charge in a layered dielectric (after Komsa and Pasquarello, Phys. Rev. Lett. 110, 095505, 2013), whose permittivity is the slab's own answer to a field in r²SCAN. With a hole the bands' fillings are held, with few or no empty bands, so VASP's warnings of too few bands and of their order are expected. The energy is minimised until a step gains under 3 meV, or for at most 16 steps (twice, if those still gain over 30), in PBEsol from the ground state's orbitals, and then in each other functional from the last one's. That aims at the state which grows out of the ground state, though where the hole pulls an empty level down, electrons can drift into it. Charges are Bader's, from critic2, and count the hole's own. They're only a rough guide to a shift, since a hole makes its atom's basin swell, and the border between two atoms of one element moves easily. So a species' gain of Bader electrons overstates what the hole draws from the slab, most of all where its atom is bonded to the surface. A bond here is a distance within about 0.4 Å of the sum of two covalent radii. For H that is 0.3 Å, so a line's fragment may be named without an H that bridges to the surface.", "scale": "The calculation gives only differences, so each functional is made to match one measured line of each element, which no shift depends on: Si 2p3/2 at 107.1 eV in SiH4 gas (our estimate from the 107.3 eV that Ozaki et al., 2016 give for Si 2p, which we take for the doublet's centre); Cl 2p3/2 at 207.39 eV in HCl gas (as given by Beach, 1985); O 1s at 539.9 eV in H2O gas (as given by Ozaki et al., 2016); Al 2p3/2 at 72.7 eV from the Fermi level in aluminium (as given by Preobrajenski et al., 2021), with HSE06 made to match r²SCAN on AlCl3 gas instead. ", "known_errors": "Our lab check was on OH, water and small molecules on oxides, half of them on TiO₂. r²SCAN missed 14 measured shifts between two lines of one element in one sample by 0.30 eV on average, or 11% of their mean size (HSE06 by 0.31 eV and PBEsol by 0.29 eV), and by 1.1 at most, and had the right sign in 14 of the 14 of 0.2 eV or more. It missed 4 distances between lines of unlike elements by 0.34 eV on average, or 0.16% (HSE06 by 0.26 eV and PBEsol by 0.53 eV), and by 0.5 at most. That met our own marks. It had no case like this one, with such a species on this sort of substrate, so these values' errors may be larger. The scale of Al is set in a metallic crystal, and carries over to other materials less well. On such scales r²SCAN's binding energies of gases were off from measurements by -0.1 to +0.1 eV for Sn, -1.2 to -0.3 eV for Ti, -1.1 to -0.3 eV for Cr, +0.3 to +0.4 eV for Fe and +0.2 to +0.9 eV for Co (at most 0.3%), and no other element was tested. A distance between such a line and another element's has that error too, and shifts between like compounds should be surer. On the molecules by which we chose the PAW files, r²SCAN's shifts differed on average from those of all-electron PySCF, whose whole core relaxes, by 0.18 eV for Si (7%; 6 molecules; 0.11 eV in the final-state part alone), 0.09 eV for Cl (3%; 7 molecules; 0.03 eV in the final-state part alone), 0.03 eV for O (2%; 8 molecules; 0.05 eV in the final-state part alone) and 0.15 eV for Al (6%; 6 molecules; 0.09 eV in the final-state part alone). In tests on a few insulators and semiconductors, a line moved by 0.03 eV on average and 0.16 at most with the holes twice as far apart, at the same coverage (21 holes, in PBEsol); by 0.03 eV on average and 0.10 at most with a thicker slab (9 holes, in PBEsol); by 0.01 eV on average and 0.08 at most with a finer k-mesh (15 holes, in PBEsol); by 0.03 eV on average and 0.13 at most with a cutoff of 600 eV and exact projectors (9 holes, in r²SCAN). Between our thin slabs of one compound, the distance of the substrate's own lines from each other varies by up to about 0.4 eV (0.7 in SrTiO₃). No shift of a surface species from a free molecule was checked against measurements, and such a one also has the error of the face's vacuum level. The lines are for this coverage, and include the field of the species in the other cells. In three PBEsol tests outside metals, a quarter of the coverage moved a line by 0.14 to 0.37 eV, or 14 to 27% of the species' change to the vacuum level. A line also depends on its structure: bonds 0.02 Å shorter moved one molecule's Hf 4f by 0.22 eV.", "not_calculated": "The lines of 1 further sort of atom in or beside the species.", "substrate": {"about": "Its own lines are of a hole on one atom near the clean slab's middle, which is only 3 Å under its outermost atoms, moved by their initial-state shifts to the mean of that element's atoms there.", "binding_energy_eV": {"Al 2p3/2": {"r²SCAN": 78.69, "HSE06": 78.57, "PBEsol": 78.47}, "O 1s": {"r²SCAN": 535.34, "HSE06": 535.24, "PBEsol": 535.46}}, "electronic_permittivity_in_the_slab's_middle_in_r²SCAN": 3.2, "change_of_the_vacuum_level_from_the_clean_face's_in_r²SCAN_eV": 1.41}, "lines": [{"line": "Si 2p3/2", "atom": "Si1", "which_is": "Si in SiH2, bonded to 2 H, and to 3 O of the surface", "atoms_like_it_with_itself": 1, "bond_lengths_ang": {"H": [1.47, 1.49], "surface O": [1.7, 1.78, 2.0]}, "height_over_the_clean_face's_outermost_heavy_atom_ang": 1.1, "binding_energy_eV": {"r²SCAN": 106.58, "HSE06": 106.61, "PBEsol": 106.43}, "shifts": [{"from": "free SiH2Cl2's Si bonded to 2 H and 2 Cl", "eV": {"r²SCAN": -2.27, "HSE06": -2.27, "PBEsol": -2.3}, "initial-state_part_in_r²SCAN_eV": -1.14, "final-state_part_in_r²SCAN_eV": -1.13}], "in_r²SCAN": {"bader_charge_without_and_with_the_hole_e": [2.92, 2.47], "species'_gain_of_bader_electrons_with_the_hole": 0.5, "correction_for_the_hole's_images_already_included_eV": 2.33}}, {"line": "Cl 2p3/2", "atom": "Cl2", "which_is": "Cl, bonded to Al of the surface", "atoms_like_it_with_itself": 1, "bond_lengths_ang": {"surface Al": [2.13]}, "height_over_the_clean_face's_outermost_heavy_atom_ang": 2.7, "binding_energy_eV": {"r²SCAN": 202.83, "HSE06": 202.8, "PBEsol": 202.91}, "shifts": [{"from": "free SiH2Cl2's Cl bonded to Si", "eV": {"r²SCAN": -3.63, "HSE06": -3.64, "PBEsol": -3.54}, "initial-state_part_in_r²SCAN_eV": -2.67, "final-state_part_in_r²SCAN_eV": -0.96}], "in_r²SCAN": {"bader_charge_without_and_with_the_hole_e": [-0.82, 0.03], "species'_gain_of_bader_electrons_with_the_hole": 0.14, "correction_for_the_hole's_images_already_included_eV": 2.52}}, {"line": "Cl 2p3/2", "atom": "Cl3", "which_is": "Cl, bonded to Al of the surface", "atoms_like_it_with_itself": 1, "bond_lengths_ang": {"surface Al": [2.12]}, "height_over_the_clean_face's_outermost_heavy_atom_ang": 2.6, "binding_energy_eV": {"r²SCAN": 203.4, "HSE06": 203.37, "PBEsol": 203.49}, "shifts": [{"from": "free SiH2Cl2's Cl bonded to Si", "eV": {"r²SCAN": -3.05, "HSE06": -3.07, "PBEsol": -2.97}, "initial-state_part_in_r²SCAN_eV": -2.05, "final-state_part_in_r²SCAN_eV": -1.0}], "in_r²SCAN": {"bader_charge_without_and_with_the_hole_e": [-0.8, 0.03], "species'_gain_of_bader_electrons_with_the_hole": 0.16, "correction_for_the_hole's_images_already_included_eV": 2.49}}, {"line": "O 1s", "atom": "O4", "which_is": "surface O bonded to 2 Al, and to Si of the species", "atoms_like_it_with_itself": 1, "bond_lengths_ang": {"Al": [1.9, 1.91], "species Si": [1.7]}, "height_over_the_clean_face's_outermost_heavy_atom_ang": 0.1, "binding_energy_eV": {"r²SCAN": 536.58, "HSE06": 536.48, "PBEsol": 536.63}, "shifts": [{"from": "the substrate's own line", "eV": {"r²SCAN": 1.24, "HSE06": 1.24, "PBEsol": 1.17}, "initial-state_part_in_r²SCAN_eV": 1.07, "final-state_part_in_r²SCAN_eV": 0.17}], "in_r²SCAN": {"bader_charge_without_and_with_the_hole_e": [-1.68, -0.97], "correction_for_the_hole's_images_already_included_eV": 2.24}}, {"line": "Al 2p3/2", "atom": "Al5", "which_is": "surface Al bonded to 3 O, and to Cl of the species", "atoms_like_it_with_itself": 2, "bond_lengths_ang": {"O": [1.73, 1.75, 1.91], "species Cl": [2.13]}, "height_over_the_clean_face's_outermost_heavy_atom_ang": 0.6, "binding_energy_eV": {"r²SCAN": 78.47, "HSE06": 78.39, "PBEsol": 78.32}, "shifts": [{"from": "the substrate's own line", "eV": {"r²SCAN": -0.23, "HSE06": -0.18, "PBEsol": -0.16}, "initial-state_part_in_r²SCAN_eV": -0.48, "final-state_part_in_r²SCAN_eV": 0.25}], "in_r²SCAN": {"bader_charge_without_and_with_the_hole_e": [2.47, 2.85], "range_of_the_like_atoms'_initial-state_shifts_from_this_one_eV": [0.0, 0.07], "correction_for_the_hole's_images_already_included_eV": 2.31}}, {"line": "O 1s", "atom": "O6", "which_is": "surface O bonded to 3 Al, and to Si of the species", "atoms_like_it_with_itself": 1, "bond_lengths_ang": {"Al": [1.79, 1.89, 1.93], "species Si": [2.0]}, "height_over_the_clean_face's_outermost_heavy_atom_ang": -0.2, "binding_energy_eV": {"r²SCAN": 536.21, "HSE06": 536.12, "PBEsol": 536.3}, "shifts": [{"from": "the substrate's own line", "eV": {"r²SCAN": 0.87, "HSE06": 0.89, "PBEsol": 0.84}, "initial-state_part_in_r²SCAN_eV": 0.7, "final-state_part_in_r²SCAN_eV": 0.17}], "in_r²SCAN": {"bader_charge_without_and_with_the_hole_e": [-1.67, -0.97], "correction_for_the_hole's_images_already_included_eV": 2.19}}, {"line": "O 1s", "atom": "O7", "which_is": "surface O bonded to 3 Al, and to Si of the species", "atoms_like_it_with_itself": 1, "bond_lengths_ang": {"Al": [1.88, 1.93, 2.06], "species Si": [1.78]}, "height_over_the_clean_face's_outermost_heavy_atom_ang": -0.1, "binding_energy_eV": {"r²SCAN": 536.72, "HSE06": 536.64, "PBEsol": 536.78}, "shifts": [{"from": "the substrate's own line", "eV": {"r²SCAN": 1.38, "HSE06": 1.41, "PBEsol": 1.31}, "initial-state_part_in_r²SCAN_eV": 1.25, "final-state_part_in_r²SCAN_eV": 0.13}], "in_r²SCAN": {"bader_charge_without_and_with_the_hole_e": [-1.69, -0.99], "correction_for_the_hole's_images_already_included_eV": 2.23}}, {"line": "O 1s", "atom": "O8", "which_is": "surface O bonded to 5 Al", "atoms_like_it_with_itself": 1, "bond_lengths_ang": {"Al": [1.88, 1.97, 1.98, 2.14, 2.19]}, "height_over_the_clean_face's_outermost_heavy_atom_ang": -2.1, "binding_energy_eV": {"r²SCAN": 535.83, "HSE06": 535.72, "PBEsol": 535.94}, "shifts": [{"from": "the substrate's own line", "eV": {"r²SCAN": 0.49, "HSE06": 0.49, "PBEsol": 0.47}, "initial-state_part_in_r²SCAN_eV": 0.57, "final-state_part_in_r²SCAN_eV": -0.08}], "in_r²SCAN": {"bader_charge_without_and_with_the_hole_e": [-1.7, -0.99], "correction_for_the_hole's_images_already_included_eV": 2.08}}], "agreement_of_the_functionals": {"shifts_whose_sign_they_agree_on": 8, "shifts_whose_sign_they_disagree_on": 0, "their_mean_span": "0.06 eV, or 4% of the shifts' mean size"}, "clean_face's_top_atoms'_binding_energies_in_r²SCAN_eV": ["Al bonded to 3 O, 0.0 Å deep: 79.04", "O bonded to 3 Al, 0.1 Å deep: 535.48", "Al bonded to 6 O, 1.0 Å deep: 78.19", "Al bonded to 6 O, 1.3 Å deep: 78.65"], "structure": {"about": "In Å, with z along the outward normal. The atoms with lines are numbered, and the rest of the species and the slab's nearest atoms follow.", "cell_ang": [[12.576, 0.0, 0.0], [-6.288, 10.891, 0.0], [0.0, 0.0, 20.0]], "atoms": ["Si1 0.00 0.00 0.00", "Cl2 -2.06 2.64 1.63", "Cl3 -0.62 -2.64 1.56", "O4 -0.14 1.39 -0.98", "Al5 -1.82 2.10 -0.41", "O6 1.44 -0.57 -1.27", "O7 -0.87 -1.07 -1.12", "O8 3.04 -1.09 -3.19", "H 1.06 -0.07 1.02", "H -1.21 0.25 0.83", "O -1.91 3.59 -1.28", "O -2.85 0.94 -1.22", "Al 2.90 0.39 -1.64", "Al 2.87 0.41 -4.32", "Al -0.73 -2.85 -0.54", "Al 1.92 -2.23 -2.05", "Al 1.01 2.50 -2.00", "Al 0.17 -0.20 -2.68", "Al -2.50 -0.60 -2.03", "Al 4.70 -1.67 -2.27", "Al 1.93 -2.24 -4.68", "O 3.45 -2.61 -1.17", "O 0.57 -1.75 -3.43", "O 1.36 1.00 -3.33", "O 4.45 -0.19 -1.18", "O 2.25 -3.61 -3.36", "O 4.07 1.36 -3.27", "O -1.40 0.32 -3.36", "O 1.75 -0.59 -5.53", "O -2.22 -2.05 -3.31", "O 0.65 4.02 -1.16", "O 0.78 -3.29 -1.26", "O 2.54 2.02 -1.24", "O -0.32 2.92 -3.31"]}, "run_times": ["the ground state of a slab in VASP, in PBEsol and then r²SCAN and then HSE06, with its answer to a field (145 atoms): 1,658 s on 16 vCPUs (AMD EPYC).", "a core hole of a slab in VASP, in PBEsol and then r²SCAN and then HSE06, 8 runs (145 atoms): 618 to 1,014 s each on 16 vCPUs (AMD EPYC, Intel Xeon)."]}